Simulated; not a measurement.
{"formula": "ZrP2O7", "space_group": "Pnnm", "property": "Seebeck coefficient against doping and temperature", "of": {"carriers": "electrons"}, "method": {"name": "Boltzmann equation at a constant relaxation time, on r²SCAN's bands with spin–orbit coupling", "program": "The DFT code and BoltzTraP2 26.3.1", "known_error": "In our only tests with gaps over 1 eV in r²SCAN, on three oxides and TiCoSb, whose gaps reach 2.2 eV, it fell short of all 14 measured coefficients, typically by a third. Our checks add no k-points between the lines that a note describes, so a value can occasionally be off by several times what they show, above all where many bands cross near an edge, as in a supercell."}, "notes": ["Each mass is that of one parabolic band with as many electrons and the same conductivity or Seebeck coefficient.", "The values without an axis are for grains of all orientations side by side.", "While one sign of carrier conducts, the coefficient depends on how the relaxation time changes with energy, and not on its length. The second set of values has scattering in proportion to the density of states, which in doped crystals missed measurements by more, nearly always falling short, and sometimes had the wrong sign.", "Doping only moves the Fermi level in the static crystal's bands, which is crude at 10²¹ per cm³. Phonon drag and polarons are left out, and whether the crystal can be so doped or so heated isn't calculated.", "The remaining notes are on the crystal's structure and ground state.", "A real form can lie above another if it is made at high pressure or temperature. DFT can also misrank two forms, as r²SCAN puts rutile above anatase, and hcp Co above bcc.", "The gap in r²SCAN is typically 20 to 30% too narrow, by our tests."], "caution": "The crystal's structure or ground state is in some doubt; see the notes after the results.", "structure": {"cell": {"a": 6.797, "b": 8.482, "c": 5.442}, "sites": [["Zr", "2a", 0, 0, 0], ["P", "4g", 0.1889, 0.3932, 0], ["O", "2c", 0, 0.5, 0], ["O", "4g", 0.1189, 0.2242, 0], ["O", "8h", 0.198, 0.933, 0.2691]], "relaxed_in": "r²SCAN", "starting_structure": "a measured one from the Crystallography Open Database"}, "values": {"net_doping_per_cm3": [1e+18, 1e+19, 1e+20, 1e+21], "seebeck_coefficient_microvolt_per_K": {"300 K": [-487, -292, -121, -64], "600 K": [-599, -402, -219, -114], "900 K": [-688, -490, -301, -152]}, "seebeck_coefficient_with_scattering_by_density_of_states_microvolt_per_K": {"300 K": [-435, -240, -75, 34], "600 K": [-522, -325, -137, 8], "900 K": [-586, -388, -195, -31]}, "seebeck_coefficient_by_axis_microvolt_per_K": {"a": {"300 K": [-484, -289, -117, -40], "600 K": [-584, -387, -201, -83], "900 K": [-663, -465, -274, -127]}, "b": {"300 K": [-485, -290, -118, -35], "600 K": [-584, -387, -201, -87], "900 K": [-665, -467, -277, -133]}, "c": {"300 K": [-490, -295, -126, -89], "600 K": [-621, -424, -245, -139], "900 K": [-716, -518, -328, -171]}}, "conductivity_over_relaxation_time_1e18_per_ohm_m_s": {"300 K": [0.028, 0.28, 2.6, 16], "600 K": [0.023, 0.23, 2.2, 14], "900 K": [0.017, 0.17, 1.6, 12]}, "conductivity_over_relaxation_time_by_axis_1e18_per_ohm_m_s": {"a": {"300 K": [0.02, 0.2, 1.8, 9.1], "600 K": [0.016, 0.16, 1.4, 7.8], "900 K": [0.011, 0.11, 1.0, 6.4]}, "b": {"300 K": [0.032, 0.32, 3.0, 14], "600 K": [0.025, 0.25, 2.3, 12], "900 K": [0.017, 0.17, 1.6, 10]}, "c": {"300 K": [0.031, 0.31, 3.0, 25], "600 K": [0.028, 0.28, 2.7, 23], "900 K": [0.024, 0.24, 2.3, 20]}}, "fermi_level_above_the_conduction_band_bottom_eV": {"300 K": [-0.08, -0.02, 0.07, 0.25], "600 K": [-0.23, -0.11, 0.03, 0.22], "900 K": [-0.41, -0.24, -0.05, 0.17]}, "conductivity_mass_in_electron_masses": {"300 K": [1.0, 1.0, 1.1, 1.8], "600 K": [1.2, 1.2, 1.3, 2.0], "900 K": [1.6, 1.6, 1.7, 2.3]}, "seebeck_mass_in_electron_masses": {"300 K": [0.95, 0.95, 0.98, 2.2], "600 K": [1.1, 1.1, 1.2, 2.1], "900 K": [1.5, 1.5, 1.6, 2.1]}, "highest_power_factor_over_relaxation_time_1e10_W_per_m_K2_s": {"300 K": 6.6, "600 K": 19, "900 K": 28}, "doping_at_that_power_factor_per_cm3": {"300 K": 1e+21, "600 K": 1e+21, "900 K": 1e+21}, "seebeck_coefficient_at_that_power_factor_microvolt_per_K": {"300 K": -64, "600 K": -114, "900 K": -152}, "with_a_coefficient_of_at_least_100_microvolt_per_K": {"highest_power_factor_over_relaxation_time_1e10_W_per_m_K2_s": {"300 K": 3.8}, "doping_at_that_power_factor_per_cm3": {"300 K": 8e+19}, "seebeck_coefficient_at_that_power_factor_microvolt_per_K": {"300 K": -135}}, "gap_of_these_bands_eV": 4.9}, "ground_state": {"method": "r²SCAN", "program": "dft", "energy_above_hull_meV_per_atom": 19, "magnetic_order": "none"}, "notes_on_the_results": {"notes": ["The bands have a gap of 4.90 eV, against a gap of 4.90 eV without spin–orbit coupling.", "Within 0.3 eV of their bottom, the conduction bands have minima at Γ (one valley), at Γ (one valley, 0.22 eV higher) and at the zone-boundary point k = (0.5, 0, 0.5) (one valley, 0.29 eV higher). Here k is in the reciprocal axes of the conventional cell. Valleys with a barrier of under 15 meV between them count as one. Where two bands cross, the interpolation can make the crossing look like a valley.", "The sums count the calculated bands' states within 1.2 eV of the band edges, with BoltzTraP2's limit on the Fermi function's argument (fd._FD_XMAX) set to 60. For the second set, our script finds the mean squared velocity at each energy in bins of 0.005 meV, on up to eight randomly shifted k-meshes.", "BoltzTraP2 interpolated the bands from 224 k-points that symmetry leaves distinct, and misses further points near the edges by about 1 meV. The crystal's lattice planes lie up to 8.5 Å apart, so each k-point near a band edge was put on a line of 12 across the zone, at right angles to those planes. As a check, the sums were repeated with lines of half as many, and with a Fourier series that is smoother from one line to the next, each time with other random shifts. That changes the given tables of Seebeck coefficients and conductivities by 1% or less, with a coefficient's size taken as at least 86 μV/K and at most 500.", "The highest power factor is sought among the dopings of 10¹⁷ to 10²¹ per cm³ that give the coefficient the carriers' own sign, and leave the Fermi level within 0.5 eV of the gap. At 300, 600 and 900 K it is still rising at one of those limits. At 300 K its coefficient is under 100 μV/K in size, so the carriers' own conduction of heat would leave a poor thermoelectric.", "The remaining notes are on the crystal's structure and ground state.", "Its volume ends 6% larger than in the measured structure from which it began, which is beyond the usual error.", "The crystal lies 19 meV per atom above another structure of this formula, one built by analogy with a form of HfP₂O₇, in space group P2_1/c."]}, "run_times": {"this_property": ["r²SCAN+SOC single point with band energies, 2 runs (20 atoms, 36 k-points): 17 s (bands at 30 k-points) and 37 s (bands at 75 k-points) on 16 vCPUs (AMD EPYC).", "r²SCAN+SOC single point with band energies (20 atoms, 36 k-points, bands at 149 k-points): 2.0 min on 16 vCPUs (Intel Xeon).", "BoltzTraP2, band interpolation and Boltzmann transport, 3 runs (20 atoms, 16 bands): from 19 s to 21 s (both of those: 224 irreducible k-points) on 4 vCPUs (AMD EPYC), summing to 60 s.", "BoltzTraP2, band interpolation and search for valleys (20 atoms, 16 bands, 81 irreducible k-points): 2 s on 4 vCPUs (AMD EPYC).", "Together these used 51 vCPU-minutes."]}}